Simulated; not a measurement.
{"formula": "TlPdGaF6", "space_group": "P312", "property": "relaxed structure and formation energy", "method": {"name": "r²SCAN", "program": "our DFT code", "known_error": "On oxides and halides in our tests, it missed measured formation enthalpies by 0.07 eV per atom and volumes by 1% on average. Its competing phases and elements may have used any of our builds. Put on one zero, their energies agreed within 0.13 meV per atom in nine of ten, but about one magnetic run in fifty ended in another state."}, "notes": ["A learned potential took the relaxation's first steps, and DFT finished it. No distortion of lower symmetry was looked for, except any that an order of spins or orbitals brings, so the crystal may be unstable against one.", "The values with spin–orbit coupling rest on a further run, with no atom moved and the spins started along c. All the others leave it out. In our tests on six compounds, our DFT code and VASP differed by 0.01 eV per atom on average in the coupling's effect on the formation energy.", "The hull is built from a list of measured and predicted phases of these elements, in the same method. Most of those were relaxed by a learned potential and then loosely by DFT, which in a few left the potential's cell as it was.", "In our tests the cohesive energies of 22 transition metals missed by 0.4 eV per atom on average, and a compound carries its elements' errors in proportion.", "Without spin–orbit coupling, which lowers free atoms of Tl, Pb, Bi and Po, the cohesive energy is too high.", "Our list of phases has no other structure of this formula, so none was compared.", "Its gap is called direct or indirect in the zone of the magnetic cell, which is twice as large as the crystal's primitive cell and folds its bands.", "r²SCAN can choose the wrong magnetic order, or give one to a crystal that really has none."], "caution": "Some of these results are doubtful; see the notes after them.", "structure": {"cell": {"a": 5.483, "c": 5.925}, "sites": [["Tl", "1a", 0, 0, 0], ["Pd", "1d", "1/3", "2/3", 0.5], ["Ga", "1f", "2/3", "1/3", 0.5], ["F", "6l", 0.3895, 0.0382, 0.6814]], "relaxed_in": "r²SCAN", "before_relaxation": {"source": "a calculated one from the Alexandria database", "space_group": "P312", "cell": {"a": 5.59, "c": 5.94}, "sites": [["Tl", "1a", 0, 0, 0], ["Pd", "1d", "1/3", "2/3", 0.5], ["Ga", "1f", "2/3", "1/3", 0.5], ["F", "6l", 0.3914, 0.0371, 0.6839]]}}, "values": {"formation_energy_eV_per_atom": -2.193, "energy_above_hull_meV_per_atom": 35, "cohesive_energy_eV_per_atom": 3.78, "band_gap_eV": 2.32, "gap_is_direct": false, "least_direct_gap_eV": 2.35, "density_g_per_cm3": 5.32, "volume_Å3_per_atom": 17.14, "magnetic_order": "antiferromagnetic", "kind_of_order_is_decided_in_this_method": true, "net_moment_μB_per_formula_unit": 0.0, "formation_energy_with_spin_orbit_eV_per_atom": -2.17, "band_gap_with_spin_orbit_eV": 2.25, "dimensions_of_bonding": 3, "is_polar": false, "nearest_neighbours_Å": {"Ga–F": 1.9, "Pd–F": 2.18, "Tl–F": 2.78}, "neighbours": {"Tl": "6 F at 2.78 Å [TlF₆ octahedron, angles 79 to 106°]", "Pd": "6 F at 2.18 Å [PdF₆ octahedron, angles 72 to 98°]", "Ga": "6 F at 1.90 Å [GaF₆ octahedron, angles 85 to 93°]", "F": "1 Ga at 1.90 Å, 1 Pd at 2.18 Å (Ga–F–Pd 101°) and 1 Tl at 2.78 Å"}, "shortest_distances_of_other_pairs_Å": {"Pd–Ga": 3.17}, "lowest_mixture_of_other_formulas": [{"formula": "TlGaF4", "space_group": "C2/c", "share_of_atoms": 0.667, "formation_energy_eV_per_atom": -2.636, "structure_is_by_analogy": true}, {"formula": "PdF2", "space_group": "Pa-3", "share_of_atoms": 0.333, "formation_energy_eV_per_atom": -1.412, "structure_is_from": "the Materials Project"}], "energy_above_that_mixture_meV_per_atom": 35}, "notes_on_the_results": {"notes": ["The lowest orders that were compared lie within 1 meV per magnetic atom of each other, so in this method the crystal would order only below about 10 K, if at all, unless other pairs of spins couple more strongly.", "Through its 6 F, Tl shares corners with 6 Pd and 6 Ga. Through its 6 F, Pd shares edges with 3 Ga, and corners with 6 Tl. Through its 6 F, Ga shares edges with 3 Pd, and corners with 6 Tl.", "The formation energy is relative to hcp Tl, fcc Pd (ferromagnetic in r²SCAN, unlike the real metal; the moments lower that metal by about 10 meV per Pd atom), α-Ga and F₂ molecules.", "The PdF₂ in the mixture lies 2 meV per atom below its usual form, which is in space group P4_2/mnm (COD 2310524).", "Without a U, the gap in r²SCAN of a compound with moments on an open d shell can be several times too narrow."]}, "run_times": {"relaxation_and_ground_state": ["The learned potential PET-MAD, first guess at the structure, which DFT may not use (9 atoms): 12 s on 4 vCPUs (Intel Xeon).", "Our DFT code, r²SCAN single point, 6 runs: from 7 s (9 atoms, 4×4×4 k-mesh, light settings) to 21 s (18 atoms, 32 k-points, spin-polarised, light settings) on 4 vCPUs (Intel Xeon), summing to 79 s.", "Our DFT code, r²SCAN relaxation (9 atoms, 81 k-points, spin-polarised, 5 steps): 22 s on 4 vCPUs (Intel Xeon).", "Our DFT code, r²SCAN relaxation, 3 runs (spin-polarised, 2 steps): from 16 s (9 atoms, 7×7×7 k-mesh) to 55 s (18 atoms, 192 k-points) on 16 vCPUs, summing to 95 s.", "Our DFT code, r²SCAN single point with band energies, 3 runs (18 atoms, spin-polarised): from 30 s (24 k-points, bands at 13 k-points) to 45 s (192 k-points, bands at 80 k-points) on 16 vCPUs (Intel Xeon), summing to 1.8 min.", "Our DFT code, r²SCAN+SOC single point with band energies (18 atoms, 24 k-points, bands at 13 k-points): 25 s on 16 vCPUs (Intel Xeon).", "Together these used 69 vCPU-minutes."]}}